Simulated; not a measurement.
{"formula": "Ba4ZrO6", "space_group": "R-3c", "property": "electric field gradients and quadrupole couplings", "method": {"name": "r²SCAN", "program": "dft", "known_error": "In our tests on 74 crystals, 83 quadrupole couplings of various elements lay typically 10% from the measured ones, and within 25% four times in five, though small ones can be far off."}, "notes": ["The gradients are for atoms at rest. Vzz is the tensor's principal value of largest size. A coupling is the size of eQVzz/h, for the isotope's tabulated quadrupole moment Q (Stone, IAEA, INDC(NDS)-0833, 2021). A site's number counts its element's sites in the structure's order.", "The remaining notes are on the crystal's structure and ground state.", "The gap in r²SCAN is typically 20 to 30% too narrow, by our tests."], "values": {"sites": {"Ba1": {"Vzz_1e21_V_per_m2": -37.5, "asymmetry": 0.0, "isotope": "137Ba", "quadrupole_coupling_size_MHz": 214, "highest_NQR_line_MHz": 107}, "Ba2": {"Vzz_1e21_V_per_m2": -13.6, "asymmetry": 0.11, "isotope": "137Ba", "quadrupole_coupling_size_MHz": 77.9, "highest_NQR_line_MHz": 39.0}, "Zr": {"Vzz_1e21_V_per_m2": -0.172, "asymmetry": 0.0, "isotope": "91Zr", "quadrupole_coupling_size_MHz": 0.731, "highest_NQR_line_MHz": 0.219}, "O": {"Vzz_1e21_V_per_m2": 1.06, "asymmetry": 0.79, "Vzz_axis": "at right angles to c", "isotope": "17O", "quadrupole_coupling_size_MHz": 0.659, "highest_NQR_line_MHz": 0.18}}}, "structure": {"cell": {"a": 10.412, "c": 12.926}, "sites": [["Ba", "6a", 0, 0, 0.25], ["Ba", "18e", 0.3611, 0, 0.25], ["Zr", "6b", 0, 0, 0], ["O", "36f", 0.0234, 0.1772, 0.4036]], "relaxed_in": "r²SCAN", "starting_structure": "a calculated one from the Materials Project"}, "ground_state": {"method": "r²SCAN", "program": "dft", "energy_above_hull_meV_per_atom": 53, "magnetic_order": "none"}, "notes_on_the_results": {"notes": ["By Löwdin's projections, O's p orbital along the axis of Vzz holds 1.66 electrons, and the two across it 1.67 each on average. These counts move charge from anions to cations, so they compare only between sites with like neighbours, and to about 0.03 electron. In our tests an imbalance of under 0.2 electron followed the gradient poorly."]}, "run_times": {"this_property": ["r²SCAN single point with electric field gradients (22 atoms, 108 k-points): 15 s on 4 vCPUs (AMD EPYC).", "r²SCAN single point (22 atoms, 108 k-points): 21 s on 4 vCPUs (AMD EPYC).", "Together these used 2.4 vCPU-minutes."]}}